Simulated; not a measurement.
{"formula": "Dy5Ni2Sb", "space_group": "I4/mcm", "property": "phonon-limited electrical resistivity", "method": {"name": "Harmonic phonons and their coupling to the electrons by linear response in r²SCAN, without spin–orbit coupling, and then the Boltzmann equation, whose result our own script scales to the converged plasma energy", "program": "our DFT code", "known_error": "In our tests it gave 0.35 to 1.6 times the measured resistivities of 37 compounds, and typically 0.85 times, but no crystal in those tests has 4f moments."}, "notes": ["The mesh of phonons stands for a supercell 13 Å wide. The electrons' smearing of 0.4 eV, with which the phonons were calculated, can hide a weak charge-density wave. For the sums over the Fermi surface, the phonons and their coupling were interpolated onto a much denser mesh.", "The resistivity that is given without an axis is the inverse of the conductivity's mean over directions, the mean free path is a mean too, and the plasma energy a root mean square.", "Spin fluctuations are left out, and if they are strong here they would add to the resistivity. The 4f moments of Dy, which would scatter the carriers too, are left out.", "In our tests on 20 superconductors, λ in r²SCAN was typically 1.5 times the value inferred from experiment.", "The remaining notes are on the crystal's structure and ground state.", "Dy is calculated as trivalent, with its 4f electrons held in the core, so their moment and levels are left out. Its PAW file is pslibrary's, regenerated with an added f projector that was set by agreement with VASP.", "The ground state's values with spin–orbit coupling are our DFT code's without it, plus the changes that VASP finds in r²SCAN, since our DFT code can't add it with our PAW files that hold 4f electrons in the core."], "caution": "Some of these results are doubtful; see the notes after them.", "values": {"resistivity_300K_microohm_cm": 190, "resistivity_by_axis_300K_microohm_cm": {"a": 210, "c": 170}, "resistivity_rise_300K_percent_per_K": 0.34, "resistivity_77K_microohm_cm": 44, "resistivity_of_8nm_wire_along_best_of_three_axes_300K_microohm_cm": 190, "current_weighted_mean_free_path_300K_nm": 1.6, "drude_lifetime_300K_fs": 5.8, "electronic_thermal_conductivity_by_wiedemann_franz_300K_W_per_m_K": 3.8, "plasma_energy_eV": 2.1, "plasma_energy_by_axis_eV": {"a": 2.0, "c": 2.2}, "root_mean_square_fermi_speed_1e6_m_per_s": 0.23, "states_of_both_spins_at_fermi_level_per_eV_per_atom": 0.76, "electron_phonon_coupling_lambda": 0.72, "transport_electron_phonon_coupling": 0.75, "phonon_energy_below_which_half_of_the_transport_coupling_lies_meV": 6.1, "phonon_energy_below_which_half_of_the_resistivity_at_77K_lies_meV": 5.5}, "structure": {"cell": {"a": 7.632, "c": 13.153}, "sites": [["Dy", "4c", 0, 0, 0], ["Dy", "16l", 0.1564, 0.6564, 0.1361], ["Ni", "8h", 0.3695, 0.8695, 0], ["Sb", "4a", 0, 0, 0.25]], "relaxed_in": "r²SCAN", "starting_structure": "a calculated one from the Materials Project"}, "ground_state": {"method": "r²SCAN", "program": "our DFT code", "energy_above_hull_meV_per_atom": 11, "magnetic_order_without_4f_moments": "none"}, "notes_on_the_results": {"notes": ["In μΩ cm, the resistivity is 1207 times the transport coupling, λ_tr, over the square of the plasma energy in eV, times 0.99 for how fully 300 K excites the phonons, and times 0.94 for the rest: the current favours the states that scatter least, and the bands change within kT of the Fermi level. The rise with temperature and the value at 77 K are by Ziman's formula, which at 77 K lay 10 to 80% above the full Boltzmann equation in our tests.", "The mean free path is so short that a real crystal's resistivity would begin to saturate, below the value given. The wire is a square one along c, the best of three directions at right angles, whose walls scatter every electron diffusely. Wires in other directions may differ: in our two tests on cubic metals, they gave up to 7% more in NiAl, and about twice as much in ReO₃.", "The mean free path isn't scaled to the converged plasma energy, and its convergence with the mesh for the Fermi surface wasn't checked. With an eighth of the points on the mesh for the Fermi surface, the resistivity comes out within 1%, and the wire's differs by under 1%. The density of states on the mesh for the Fermi surface is 4% below the converged one, so λ is probably about as much too low. The figure that is given for the states at the Fermi level is the converged one, and not the mesh's. The phonons' own mesh wasn't refined. The phonons were calculated directly at none of the wavevectors that would double the primitive cell, so an instability there could be missed."]}, "run_times": {"this_property": ["Our DFT code, r²SCAN single point, 2 runs (16 atoms): 21 s (3×3×3 k-mesh) and 39 s (245 k-points) on 4 vCPUs (Intel Xeon).", "Our DFT code, r²SCAN relaxation (16 atoms, 5×5×5 k-mesh, 2 steps): 14 s on 16 vCPUs (Intel Xeon).", "Our DFT code, r²SCAN DFPT electron–phonon coupling with its ground state, Boltzmann resistivity and Eliashberg equations (16 atoms, 243 k-points, 9-point q-mesh, 4,608-point fine k- and q-mesh): 3.1 h on 60 vCPUs (Intel Xeon).", "Together these used 188 vCPU-hours."]}}